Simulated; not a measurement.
{"formula": "SrMnIrGe2", "space_group": "I-4m2", "property": "Mössbauer parameters", "of": {"nucleus": "193Ir"}, "method": {"name": "r²SCAN", "program": "dft", "known_error": "These runs use the DFT code's usual PAW data, as the ground state did."}, "notes": ["The hyperfine field rests on the calculated magnetic order, leaves out its orbital and dipolar parts, which can be as large, and isn't given as a value. It has hardly been tested at this nucleus, and may be several times off.", "Spin–orbit coupling is left out, which can move the gradients at and beside Ir. In our tests it moved some heavy elements' by next to nothing, and Bi's in Bi₂Se₃ by over half.", "The gradients are those of the magnetic state, whose order, uneven filling of the orbitals or slight distortion can give a site a gradient or an asymmetry that the structure's symmetry forbids.", "A range runs over a site's atoms, which the magnetic state makes differ.", "The remaining notes are on the crystal's structure and ground state.", "r²SCAN can give a metal moments that are too large, or that the real one lacks, and can choose the wrong order."], "caution": "The crystal's structure or ground state is in some doubt; see the notes after the results.", "structure": {"cell": {"a": 4.138, "c": 11.2}, "sites": [["Sr", "2a", 0, 0, 0], ["Mn", "2c", 0, 0.5, 0.25], ["Ir", "2d", 0, 0.5, 0.75], ["Ge", "4e", 0, 0, 0.3742]], "relaxed_in": "r²SCAN", "starting_structure": "a calculated one from the Alexandria database"}, "values": {"sites": {"Ir": {"isomer_shift_mm_per_s": {"from": -0.27, "to": -0.25}, "quadrupole_splitting_mm_per_s": {"from": -0.39, "to": 0.56}, "Vzz_1e21_V_per_m2": {"from": -2.53, "to": 3.33}, "asymmetry": {"from": 0.06, "to": 0.72}, "contact_hyperfine_field_T": null}}}, "ground_state": {"method": "r²SCAN", "program": "dft", "energy_above_hull_meV_per_atom": 26, "magnetic_order": "antiferromagnetic"}, "notes_on_the_results": {"notes": ["The parameters are for atoms at rest. Velocities are for the γ ray of 73 keV. The splitting has the sign of eQVzz, for the ground level's tabulated quadrupole moment Q of +751 mb (Stone, IAEA, INDC(NDS)-0833, 2021).", "At Ir, a coarser mesh of k-points changes the quadrupole splitting by 0.03 mm/s.", "At Ir the calculation gives a contact hyperfine field of size 1.1 to 46.8 T.", "By Löwdin's projections in the DFT code, Ir's d orbitals hold 8.11 electrons, and dxy + dx²−y² − (dxz + dyz)/2 − dz² is 0.00, with z along the axis of Vzz. These counts move charge from anions to cations, so they compare only between sites with like neighbours, and to about 0.03 electron. A positive imbalance makes Vzz more positive, but uneven p orbitals, which aren't counted, often outweigh it.", "The isomer shift is against Ir metal, from the density at the nucleus by a straight line that is fitted to the measured shifts of 7 sites. So few sites make the known error itself unsure, and five of them are complex ions, which we calculated in salts of our own choice.", "The remaining notes are on the crystal's structure and ground state.", "In its magnetic order, a distortion shifts atoms by up to 0.03 Å, which is averaged out in the structure that is given."]}, "run_times": {"this_property": ["r²SCAN single point with electric field gradients (20 atoms, 480 k-points, spin-polarised): 8.3 min on 16 vCPUs (Intel Xeon).", "r²SCAN single point with electric field gradients on a coarser k-mesh as a check (20 atoms, 288 k-points, spin-polarised): 3.5 min on 16 vCPUs (Intel Xeon).", "r²SCAN single point (20 atoms, 432 k-points, spin-polarised): 3.3 min on 16 vCPUs (AMD EPYC).", "Together these used 4.0 vCPU-hours."]}}